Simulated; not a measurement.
{"formula": "KIn2PuI6", "space_group": "R3", "property": "magnetic ground state among collinear orders", "method": {"name": "r²SCAN+rVV10", "program": "dft", "known_error": "On compounds of Ce, Yb and the actinides in our tests, it told rightly whether a magnet has a net moment or is an antiferromagnet in 29 of 41, and gave moments to 30 of 43 that have no magnetic order."}, "notes": ["The moments are spins alone, and a site's is that within a sphere whose radius is about 0.4 of its atom's shortest bond.", "The values with spin–orbit coupling rest on a further run, with no atom moved and the spins started along c. All the others leave it out. A small change in an actinide's spin doesn't show that the coupling matters little.", "A partly filled 5f shell has several states in r²SCAN, and a calculation can end in one that is up to 0.1 eV per atom above the lowest, with another gap and another ranking of the magnetic orders.", "The moments on plutonium are the spins alone, without the orbital moment, which opposes the spin and is usually as large or larger. The real moments on plutonium, and their order, may be quite different, or they may vanish. With five 5f electrons plutonium's real moment is about 1 μB at most, and with six it is zero, so a larger spin here doesn't mean a larger real moment.", "r²SCAN puts the filled 5f levels of plutonium too high and the empty ones too low, so the real gap may be much wider than r²SCAN's, as it was by 1.5 to 2 eV in our tests of three dioxides."], "caution": "Some of these results are doubtful; see the notes after them.", "structure": {"cell": {"a": 8.611, "c": 21.22}, "sites": [["K", "3a", 0, 0, 0], ["In", "3a", 0, 0, 0.2035], ["In", "3a", 0, 0, 0.7215], ["Pu", "3a", 0, 0, 0.5153], ["I", "9b", 0.0597, 0.3436, 0.1033], ["I", "9b", 0.0552, 0.674, 0.2741]], "relaxed_in": "r²SCAN+rVV10", "starting_structure": "a calculated one from the Alexandria database"}, "values": {"magnetic_order": "ferromagnetic", "kind_of_order_is_decided_in_this_method": false, "net_moment_μB_per_formula_unit": 5.0, "magnetisation_T": 0.13, "site_moments_μB": {"Pu": 4.93}, "with_spin_orbit": {"sizes_of_spin_moments_μB": {"Pu": 4.76}, "net_spin_moment_μB_per_formula_unit": 4.87}, "without_it_on_the_same_k_points": {"sizes_of_spin_moments_μB": {"Pu": 4.93}, "net_spin_moment_μB_per_formula_unit": 5.0}, "list_of_orders_from_another_structure_or_filling": [{"order": "spins opposed in 2/3 of the Pu–Pu pairs at 8.55 Å and 2/3 at 8.71 Å", "energy_meV_per_magnetic_atom": -23}, {"order": "spins opposed in 2/3 of the Pu–Pu pairs at 8.55 Å and 1/3 at 8.71 Å", "energy_meV_per_magnetic_atom": -21}, {"order": "parallel spins", "energy_meV_per_magnetic_atom": 0}, {"order": "spins opposed in none of the Pu–Pu pairs at 8.55 Å and all at 8.71 Å", "energy_meV_per_magnetic_atom": 0.3}]}, "ground_state": {"method": "r²SCAN+rVV10", "program": "dft", "energy_above_hull_meV_per_atom": 61}, "notes_on_the_results": {"notes": ["By their coarse meshes of k-points, the list's energies can be several meV off.", "The magnetic order is undecided, since the lowest states are too close to rank with confidence. One of them has opposed spins and no net moment, and the values are for another.", "This is the lowest state found from four collinear starts. The list's distances and energies, per Pu, are from rougher runs with fewer k-points, on the structure to which parallel spins first relaxed. With the two compared states relaxed and with the full k-points, the best other state lies 0.2 meV per Pu higher. The gap depends on the order: in r²SCAN+rVV10 and on the same k-points, another state, with opposed spins and no net moment, has a gap that is 0.07 eV wider.", "Parallel spins gain 30 meV per Pu by a distortion that changes the crystal's symmetry, to which an opposed order led, and the comparison allows for that. Much of that gain may come from another filling of the f orbitals, and not from the atoms' moves.", "A distortion to a lower symmetry shifts atoms by up to 0.02 Å, which is averaged out in the structure that is given.", "The list is from before parallel spins gained 30 meV per Pu, so its differences hold much of that gain, and aren't couplings of the spins."]}}